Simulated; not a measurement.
{"formula": "Cu2InAlSe4", "space_group": "I-42m", "property": "Bader charges", "method": {"name": "r²SCAN, with Bader's analysis of the density", "program": "our DFT code", "known_error": "In our tests on over 100 crystals, our DFT code's and VASP's mean charges of an element differed by 0.01 e in the median, and by about 0.3 e at most, in perchlorates, where our DFT code's match a calculation with all the electrons."}, "notes": ["A Bader charge is not an oxidation state: in a salt it's usually smaller, and in an alloy it also counts how the atoms share the space.", "Our own script averages the atoms' charges, and gives any maximum of the density on a bond between two like atoms of a non-metal or metalloid to those atoms.", "The remaining notes are on the crystal's structure and ground state.", "r²SCAN puts Cu's and Ag's filled d levels too high, so such a compound's gap is typically 0.6 to 1.1 eV too narrow, and can close."], "structure": {"cell": {"a": 5.694, "c": 11.354}, "sites": [["Cu", "4d", 0, 0.5, 0.25], ["In", "2a", 0, 0, 0], ["Al", "2b", 0, 0, 0.5], ["Se", "8i", 0.2341, 0.2341, 0.3673]], "relaxed_in": "r²SCAN", "starting_structure": "a calculated one from the Alexandria database"}, "values": {"mean_charges_e": {"Cu": 0.41, "In": 1.13, "Al": 2.19, "Se": -1.04}, "mean_basin_volumes_Å3": {"Cu": 15.4, "In": 20.8, "Al": 6.6, "Se": 31.5}}, "ground_state": {"method": "r²SCAN", "program": "our DFT code", "energy_above_hull_meV_per_atom": 5, "magnetic_order": "none"}, "run_times": {"this_property": ["Our DFT code, r²SCAN single point with Bader charges (8 atoms, 200 k-points): 18 s on 4 vCPUs (AMD EPYC)."]}}